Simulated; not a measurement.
{"formula": "CsBiZn2Br8", "space_group": "R-3", "property": "refractive index and optical absorption", "method": {"name": "r²SCAN+rVV10 by independent particles, moved to HSE06's gap, without excitons, local fields, phonons or spin–orbit coupling", "program": "dft", "known_error": "In our tests on 54 crystals with direct gaps over 1.2 eV, it missed the refractive index measured below the gap by 3% on average, while Abbe numbers were about a quarter too high, and absorption near the edge was often only half the measured."}, "notes": ["If p, d or f levels of Bi form a band edge, spin–orbit coupling mixes them, which can brighten a weak or forbidden transition, though not one that parity forbids.", "The onsets share the error of HSE06's gap. In our tests on 56 compounds of Tl, Pb or Bi, HSE06 without spin–orbit coupling missed the measured gap by 0.5 eV on average, and was usually too wide.", "Coordinates of k are in the reciprocal axes of the conventional cell.", "The remaining notes are on the crystal's structure and ground state.", "Without spin–orbit coupling, the gap in r²SCAN+rVV10 of a compound of Pb, Bi or Po can be far wider than the real one, as it is in PbTe and Bi₂Te₃.", "With spin–orbit coupling a gap in r²SCAN+rVV10 is usually too narrow, so it needn't be nearer the real one than the gap without."], "caution": "Some of these results are doubtful; see the notes after them.", "values": {"refractive_index_at_long_wavelengths": 2.03, "electronic_permittivity": 4.12, "refractive_index_at_589_nm": 2.11, "refractive_index_at_589_nm_by_polarisation": {"across c": 2.11, "along c": 2.12}, "birefringence_at_long_wavelengths": 0.01, "birefringence_at_589_nm": 0.014, "abbe_number": 16, "onset_of_direct_absorption_at_1_per_μm_eV": 3.79, "onset_above_band_gap_eV": 0.16, "onset_of_direct_absorption_at_10_per_μm_eV": 4.06, "direct_absorption_at_589_nm_per_μm": 0, "efficiency_of_an_ideal_solar_cell_0.5_μm_thick_by_direct_absorption_percent": 0.3}, "structure": {"cell": {"a": 6.765, "c": 29.25}, "sites": [["Cs", "3a", 0, 0, 0], ["Bi", "3b", 0, 0, 0.5], ["Zn", "6c", 0, 0, 0.2525], ["Br", "6c", 0, 0, 0.3319], ["Br", "18f", 0.0064, 0.3189, 0.8897]], "relaxed_in": "r²SCAN+rVV10", "starting_structure": "a calculated one from the Alexandria database"}, "ground_state": {"method": "r²SCAN+rVV10", "program": "dft", "energy_above_hull_meV_per_atom": 27, "magnetic_order": "none"}, "notes_on_the_results": {"notes": ["Every transition is moved up by 0.63 eV, which makes the least direct gap 3.70 eV, as in HSE06. The band gap in HSE06 is 3.62 eV, and without phonons nothing is absorbed between the two.", "The transition across r²SCAN+rVV10's least direct gap, at the zone-boundary point k = (0, 0, 1.5), is weak: its Kane energy 2|p|²/m is 0.33 eV, as a mean over polarisations (0.50 across c and 0.00 along c). That is summed over the 2 transitions within about 0.03 eV of the lowest. The first transition at that point whose mean Kane energy is 1 eV or more lies 0.63 eV higher.", "The polarisations' onsets lie close together: their spread, from where one reaches 1 per μm to where all do, is 0.03 eV.", "Up to 11 eV, the mean ε₂, smoothed by 0.1 eV, has peaks of 7.0 at 4.6 eV and 4.6 at 9.4 eV.", "Spin–orbit coupling, which is left out, narrows the least direct gap by 1.08 eV, and may move the onsets by as much. The Abbe number would be lower, with the edge so near to blue light. A solar cell's efficiency could be far from this one."]}, "run_times": {"this_property": ["HSE06 single point with band energies (12 atoms, 32 k-points, bands at 2 k-points): 47 s on 16 vCPUs (Intel Xeon).", "r²SCAN+rVV10 single point with independent-particle optics (12 atoms, 49 k-points, 119 bands, k·p interpolation between the k-points): 46 s on 4 vCPUs (Intel Xeon).", "r²SCAN+rVV10 single point with independent-particle optics (12 atoms, 49 k-points, 1 k-point for the optics, 28 empty bands): 36 s on 4 vCPUs (Intel Xeon).", "Together these used 18 vCPU-minutes."]}}